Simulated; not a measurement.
{"formula": "La2Ni3PdSn4", "space_group": "P-4m2", "property": "orbital make-up of the electronic states", "method": {"name": "r²SCAN, with Löwdin's projections of the states", "program": "our DFT code", "known_error": "In our tests on 61 crystals, our DFT code and VASP agreed within 0.05 eV on a centre and 1 point on a share nine times in ten, but another choice of orbitals often changes a share by 10 to 60% of itself, and typically moves a centre by 0.1 eV, or by 0.3 for an early metal's d and 0.7 for a metal's p."}, "notes": ["Our DFT code projects the states on free atoms' orbitals, made orthogonal by Löwdin's method, and our own script averages over energy, so counts and shares are approximate.", "A shell's centre is the mean energy of the middle 80% of its filled states, over all its element's atoms, and its marks are the means around their 10% and 90% points. Its count includes its share of the bonds, so a formally empty shell has one too.", "Energies are from the Fermi level, and states are counted down to −12 eV, or −17 for La 5d, Sn 5s and Sn 5p. A shell may have gaps between its marks, so its centre is a mean and needn't be a level. Weight in a distant band can pull a mark far out, and the centre too.", "Densities of states are of both spins, and are converged to about 5%, except beside narrow peaks and in dips. Those at the Fermi level are averaged over about 0.1 eV, so beside a steep edge they take in its tail.", "The rest of the states lies in shells that aren't named, such as most elements' outer s, or in no orbital, as between the atoms. Most metals' empty p shells aren't projected on, so their neighbours' counts and shares take in part of that weight.", "The d shell of La is wide enough to take in part of the neighbours' states, so its weight in the filled states and at the Fermi level can be too high.", "The f shell of La is empty in the free atom, so its count is mixed in from other states, and its weight in the filled states and at the Fermi level depends much on the projection.", "These states are calculated without spin–orbit coupling, which would split Sn 5p."], "structure": {"cell": {"a": 4.511, "c": 10.261}, "sites": [["La", "2g", 0, 0.5, 0.2451], ["Ni", "1a", 0, 0, 0], ["Ni", "2g", 0, 0.5, 0.6224], ["Pd", "1b", 0.5, 0.5, 0], ["Sn", "1c", 0.5, 0.5, 0.5], ["Sn", "1d", 0, 0, 0.5], ["Sn", "2g", 0, 0.5, 0.8681]], "relaxed_in": "r²SCAN", "starting_structure": "a calculated one from the Alexandria database"}, "values": {"filled_shells": {"La 5d": {"electrons_per_atom": 2.2, "centre_eV": -2.33, "lower_mark_eV": -7.0, "upper_mark_eV": -0.3}, "La 4f": {"electrons_per_atom": 0.2, "centre_eV": -1.65, "lower_mark_eV": -4.6, "upper_mark_eV": -0.2}, "Ni 3d": {"electrons_per_atom": 8.9, "centre_eV": -1.72, "lower_mark_eV": -2.8, "upper_mark_eV": -0.8}, "Pd 4d": {"electrons_per_atom": 9.3, "centre_eV": -3.35, "lower_mark_eV": -4.4, "upper_mark_eV": -1.8}, "Sn 5s": {"electrons_per_atom": 1.4, "centre_eV": -7.68, "lower_mark_eV": -9.4, "upper_mark_eV": -3.4}, "Sn 5p": {"electrons_per_atom": 2.8, "centre_eV": -2.84, "lower_mark_eV": -5.6, "upper_mark_eV": -0.6}}, "states_at_the_fermi_level_per_eV_per_atom": 0.6, "mean_states_per_eV_per_atom_in_ranges_from_the_fermi_level": {"−1.5 to 0 eV": 0.99, "−0.3 to 0 eV": 0.64, "0 to 0.3 eV": 0.52, "0 to 1.5 eV": 0.41}, "shares_at_the_fermi_level_percent": {"Ni 3d": 31, "Sn 5p": 27, "La 5d": 26, "Pd 4d": 5, "La 4f": 3, "Sn 5s": 3, "the rest": 6}, "states_at_the_fermi_level_per_eV_per_atom_of_its_element": {"La 5d": 0.77, "La 4f": 0.091, "Ni 3d": 0.61, "Pd 4d": 0.29, "Sn 5s": 0.041, "Sn 5p": 0.4}}, "ground_state": {"method": "r²SCAN", "program": "our DFT code", "energy_above_hull_meV_per_atom": 12, "magnetic_order": "none"}, "notes_on_the_results": {"notes": ["Within 1.5 eV of the Fermi level the density of states, per eV and atom and averaged over about 0.1 eV, is highest (2.28) at the lower end of that range. Within 1.5 eV of the Fermi level it is lowest (0.26) at +1.30 eV."]}, "run_times": {"this_property": ["Our DFT code, r²SCAN single point with density of states (10 atoms, 256 k-points, 1,575-point k-mesh for the density of states): 38 s on 16 vCPUs (AMD EPYC)."]}}